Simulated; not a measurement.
{"formula": "Lu6Ge4O17", "space_group": "P2/c", "property": "relaxed structure and formation energy", "method": {"name": "r²SCAN", "program": "dft", "known_error": "On oxides and halides in our tests, it missed measured formation enthalpies by 0.07 eV per atom and volumes by 1% on average. Its competing phases and elements may have used any of our builds. Put on one zero, their energies agreed within 0.13 meV per atom in nine of ten, but about one magnetic run in fifty ended in another state."}, "notes": ["A learned potential took the relaxation's first steps, and DFT finished it. No distortion of lower symmetry was looked for, except any that an order of spins or orbitals brings, so the crystal may be unstable against one.", "The hull is built from a list of measured and predicted phases of these elements, in the same method. Most of those were relaxed by a learned potential and then loosely by DFT, which in a few left the potential's cell as it was.", "A label such as Lu1 counts that element's sites, in the structure's order.", "The formation energy is relative to hcp Lu (ferromagnetic in r²SCAN, unlike the real metal; the moments lower that metal by about 25 meV per Lu atom), diamond Ge and O₂ molecules.", "Our list of phases has no other structure of this formula, so none was compared.", "The gap in r²SCAN is typically 20 to 30% too narrow, by our tests."], "structure": {"cell": {"a": 10.89, "b": 6.868, "c": 10.528, "beta": 111.58}, "sites": [["Lu", "4g", 0.073, 0.1617, 0.4266], ["Lu", "4g", 0.3304, 0.4053, 0.6946], ["Lu", "4g", 0.4515, 0.2533, 0.0256], ["Ge", "4g", 0.117, 0.3613, 0.8967], ["Ge", "4g", 0.2764, 0.0761, 0.229], ["O", "2e", 0, 0.5296, 0.25], ["O", "4g", 0.0549, 0.1558, 0.9488], ["O", "4g", 0.1286, 0.1426, 0.2482], ["O", "4g", 0.1461, 0.4477, 0.5128], ["O", "4g", 0.2573, 0.1122, 0.6119], ["O", "4g", 0.2597, 0.3239, 0.8623], ["O", "4g", 0.344, 0.2764, 0.1722], ["O", "4g", 0.4005, 0.0222, 0.3872], ["O", "4g", 0.4855, 0.4229, 0.6126]], "relaxed_in": "r²SCAN", "before_relaxation": {"source": "a measured one from the Crystallography Open Database", "space_group": "P2/c", "cell": {"a": 10.878, "b": 6.853, "c": 10.499, "beta": 111.71}, "sites": [["Lu", "4g", 0.0728, 0.1618, 0.427], ["Lu", "4g", 0.3301, 0.404, 0.6957], ["Lu", "4g", 0.4525, 0.2535, 0.0286], ["Ge", "4g", 0.117, 0.3621, 0.897], ["Ge", "4g", 0.2757, 0.0764, 0.2313], ["O", "2e", 0, 0.525, 0.25], ["O", "4g", 0.054, 0.164, 0.953], ["O", "4g", 0.131, 0.15, 0.25], ["O", "4g", 0.143, 0.445, 0.513], ["O", "4g", 0.254, 0.113, 0.613], ["O", "4g", 0.26, 0.324, 0.864], ["O", "4g", 0.346, 0.271, 0.18], ["O", "4g", 0.397, 0.023, 0.386], ["O", "4g", 0.482, 0.42, 0.613]]}}, "values": {"formation_energy_eV_per_atom": -3.012, "energy_above_hull_meV_per_atom": 14, "cohesive_energy_eV_per_atom": 6.34, "band_gap_eV": 4.14, "gap_is_direct": true, "least_direct_gap_eV": 4.14, "density_g_per_cm3": 7.31, "volume_Å3_per_atom": 13.56, "magnetic_order": "none", "dimensions_of_bonding": 3, "is_polar": false, "nearest_neighbours_Å": {"Ge–O": 1.74, "Lu–O": 2.16}, "neighbours": {"Lu1 and Lu2": "6 O at 2.16 to 2.29 Å [more O from 3.06 Å]", "Lu3": "6 O at 2.16 to 2.38 Å [1 more O at 3.15 Å]", "Ge1 and Ge2": "4 O at 1.74 to 1.77 Å [GeO₄ tetrahedron, angles 100 to 115°]", "O1": "2 Ge at 1.77 Å (130° apart)", "O2, O3, O4, O5, O6, O7 and O8": "1 Ge at 1.74 to 1.77 Å and 2 Lu at 2.18 to 2.33 Å", "O9": "4 Lu (2 at 2.16, 1 at 2.27 and 1 at 2.38 Å)"}, "shortest_distances_of_other_pairs_Å": {"Ge–Ge": 3.2, "Lu–Ge": 3.34, "Lu–Lu": 3.4}, "lowest_mixture_of_other_formulas": [{"formula": "Lu2Ge2O7", "space_group": "Fd-3m", "share_of_atoms": 0.815, "formation_energy_eV_per_atom": -2.836, "structure_is_by_analogy": true}, {"formula": "Lu2O3", "space_group": "Ia-3", "share_of_atoms": 0.185, "formation_energy_eV_per_atom": -3.86, "structure_is_from": "the Materials Project"}], "energy_above_that_mixture_meV_per_atom": 14}, "measured": ["Measured at an unlisted temperature: a = 10.878 Å, b = 6.853 Å, c = 10.499 Å and β = 111.71° (Zhurnal Neorganicheskoi Khimii 39, 184, 1994; COD 1536426). The relaxed volume is 0.7% larger. In the measured cell, the relaxed fractional coordinates put every atom within 0.09 Å of its measured place.", "Measured: volume 13.47 Å³/atom (diffraction)."], "notes_on_the_results": {"notes": ["Through its 6 O, Lu1 shares edges with 3 Lu, and corners with 6 Ge. Through their 6 O, Lu2 and Lu3 each share edges with 4 Lu, and corners with 2 Lu (Lu–O–Lu 111 to 136°) and 4 Ge. Through its 4 O, Ge1 shares corners with 6 Lu and 1 Ge (Ge–O–Ge 130°). Through its 4 O, Ge2 shares corners with 8 Lu.", "The Lu₂Ge₂O₇ in the mixture lies 18 meV per atom below a measured form, which is in space group P4_12_12 (COD 1563634).", "The relaxed crystal is itself among the listed phases, one from the Materials Project, and the Materials Project or the COD lists a sample in its space group.", "No moments survive from a start with parallel spins.", "The band gap is direct, at Γ."]}, "run_times": {"relaxation_and_ground_state": ["The learned potential PET-MAD, first guess at the structure, which DFT may not use (54 atoms): 26 s on 4 vCPUs (Intel Xeon).", "r²SCAN single point, 2 runs (54 atoms): 29 s (18 k-points, spin-polarised) and 31 s (54 k-points) on 16 vCPUs (AMD EPYC).", "r²SCAN relaxation (54 atoms, 18 k-points, 5 steps): 27 s on 16 vCPUs (AMD EPYC).", "r²SCAN single point with band energies, 2 runs (54 atoms, 18 k-points): 27 s (bands at 18 k-points) and 53 s (bands at 59 k-points) on 16 vCPUs (AMD EPYC).", "Together these used 46 vCPU-minutes."]}}